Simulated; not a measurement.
{"formula": "BaEr2Te4", "space_group": "Pnma", "property": "orbital make-up of the electronic states", "method": {"name": "r²SCAN+rVV10, with Löwdin's projections of the states", "program": "our DFT code", "known_error": "In our tests on 61 crystals, our DFT code and VASP agreed within 0.05 eV on a centre and 1 point on a share nine times in ten, but another choice of orbitals often changes a share by 10 to 60% of itself, and typically moves a centre by 0.1 eV, or by 0.3 for an early metal's d and 0.7 for a metal's p."}, "notes": ["Our DFT code projects the states on free atoms' orbitals, made orthogonal by Löwdin's method, and our own script averages over energy, so counts and shares are approximate.", "A shell's centre is the mean energy of the middle 80% of its filled states, over all its element's atoms, and its marks are the means around their 10% and 90% points. Its count includes its share of the bonds, so a formally empty shell has one too.", "Energies are from the valence-band top, and states are counted down to −17 eV. A shell may have gaps between its marks, so its centre is a mean and needn't be a level. Weight in a distant band can pull a mark far out, and the centre too.", "The shares of the highest filled and the lowest empty state are means over any states that are degenerate with them. Those within 0.3 eV can differ, since a flatter band nearby can outweigh that state.", "The rest of the states lies in shells that aren't named, such as most elements' outer s, or in no orbital, as between the atoms. Most metals' empty p shells aren't projected on, so their neighbours' counts and shares take in part of that weight.", "The empty d shell of Ba is projected on for the shares, and not for the counts.", "The d shells of Ba and Er are wide enough to take in part of the neighbours' states, so their weight in the filled states can be too high.", "These states are calculated without spin–orbit coupling, which would split Ba 5p and Te 5p.", "The remaining notes are on the crystal's structure and ground state.", "Er is calculated as trivalent, with its 4f electrons held in the core, so their moment and levels are left out. Its PAW file is pslibrary's, regenerated with an added f projector that was set by agreement with VASP.", "Without spin–orbit coupling, a narrow gap in r²SCAN+rVV10 of a compound of Sb, Te, Hg or Tl can be too wide as well as too narrow.", "With spin–orbit coupling a gap in r²SCAN+rVV10 is usually too narrow, so it needn't be nearer the real one than the gap without.", "The ground state's values with spin–orbit coupling are our DFT code's without it, plus the changes that VASP finds in r²SCAN, since our DFT code can't add it with our PAW files that hold 4f electrons in the core."], "caution": "The crystal's structure or ground state is in some doubt; see the notes after the results.", "structure": {"cell": {"a": 13.634, "b": 4.417, "c": 16.06}, "sites": [["Ba", "4c", 0.2381, 0.25, 0.1701], ["Er", "4c", 0.058, 0.25, 0.3905], ["Er", "4c", 0.0815, 0.25, 0.9037], ["Te", "4c", 0.091, 0.25, 0.5758], ["Te", "4c", 0.2959, 0.25, 0.8416], ["Te", "4c", 0.3736, 0.25, 0.5288], ["Te", "4c", 0.4722, 0.25, 0.2841]], "relaxed_in": "r²SCAN+rVV10", "starting_structure": "a measured one from the Crystallography Open Database"}, "values": {"filled_shells": {"Ba 5p": {"electrons_per_atom": 6.0, "centre_eV": -13.34, "lower_mark_eV": -13.5, "upper_mark_eV": -12.8}, "Er 5d": {"electrons_per_atom": 1.9, "centre_eV": null, "lower_mark_eV": null, "upper_mark_eV": -1.2}, "Te 5s": {"electrons_per_atom": 1.7, "centre_eV": -10.45, "lower_mark_eV": -10.9, "upper_mark_eV": -9.9}, "Te 5p": {"electrons_per_atom": 4.8, "centre_eV": -2.06, "lower_mark_eV": -3.5, "upper_mark_eV": -0.9}}, "shares_within_0.3_eV_of_the_valence_band_top_percent": {"Te 5p": 92, "Er 5d": 5, "Ba 5d": 1, "the rest": 2}, "shares_within_0.3_eV_of_the_conduction_band_bottom_percent": {"Er 5d": 58, "Ba 5d": 29, "Te 5p": 4, "the rest": 9}, "shares_of_the_highest_filled_state_percent": {"Te 5p": 94, "Er 5d": 3, "the rest": 2}, "shares_of_the_lowest_empty_state_percent": {"Er 5d": 58, "Ba 5d": 30, "Te 5p": 2, "the rest": 10}}, "ground_state": {"method": "r²SCAN+rVV10", "program": "our DFT code", "energy_above_hull_meV_per_atom": 0, "magnetic_order_without_4f_moments": "none"}, "notes_on_the_results": {"notes": ["Part of Er 5d lies far down, among the s bands, which pull its lower mark down to −9.6 eV, and can pull its centre too, which comes out at −2.91 eV, so neither is given as a value.", "The highest energy at which Ba 5p holds most of the states is −13.16 eV, and the next band begins 1.75 eV above that.", "The remaining notes are on the crystal's structure and ground state.", "The ground state's band edges weren't searched for again with spin–orbit coupling, so its gap with that may be too wide."]}, "run_times": {"this_property": ["Our DFT code, r²SCAN+rVV10 single point with density of states, 2 runs (28 atoms, 54 k-points, 208-point k-mesh for the density of states): 4.0 min each on 16 vCPUs (AMD EPYC).", "Of these, the runs added for the analysis of the shells (methods run: r²SCAN+rVV10) used 64 vCPU-minutes.", "Of these, the runs added for the analysis of the band edges (methods run: r²SCAN+rVV10) used 65 vCPU-minutes.", "A calculation may also rest on runs that weren't added for it."]}}